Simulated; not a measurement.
{"material": "amorphous SiO₂/largely crystalline HfO₂ with an oxide layer of 75% Ge and 25% Sc", "family": "dipole layers between amorphous silica and largely crystalline hafnia", "design": {"dopant": "Ge", "codopant": "Sc", "share": 25}, "added_cations_1e14_per_cm2": {"Ge": 5.44, "Sc": 1.81}, "method": "Learned potentials made this structure. NEP89 quenched the two films, and PET-MAD relaxed them, and then, with every mass set to 25 u, melted the middle of the stack at 5000 K, held it at 3200 K for 4.5 ps, cooled it to 1400 K in 9 ps and then to 100 K, and relaxed it. r²SCAN at 500 eV (PAW, Γ point, dipole correction) then relaxed it for up to 12 steps, towards 0.12 eV/Å. Atoms tagged 0 stayed where the potentials put them, and those tagged 2 moved as one body. The undoped stacks' and crystalline oxides' values were calculated beforehand in the DFT code, with the same PAW files. A threshold shift is the vacuum step of a blank, which is the same stack with a layer of HfO₂, less this stack's.", "check_against_measurements": "This method missed its check: for six elements, differences between mean shifts were 0.32 V off, where 0.25 was allowed and predicting no change gives 0.44. That supports a large change's direction, and not its size. The other quantities are unchecked. No measured shift was compared for Ge. Measured with Sc alone, in other stacks: −0.05 V for a whole film of its oxide, with fixed charge taken out (Adachi et al., ECS Transactions 11(4), 157, 2007).", "limits": "There is no silicon channel, gate metal or fixed charge, and the layer was put at the interface by hand. The potentials have no explicit long-range electrostatics. PET-MAD's energies favour large dipoles more than r²SCAN's do, so it probably exaggerates differences between layers. The slab's free faces can set its gap. The melt's height is fixed by an assumed volume for each oxide, which the added thickness mostly repeats.", "note": "This is one small glass. Its step scatters from glass to glass by 0.6 to 1.2 V, depending on the layer, so only the mean of many is a prediction. A state's shares are as the DFT code divides it among the atoms, and another division would give other shares.", "zero_of_the_shifts": "The blank only adds HfO₂ to HfO₂, which should shift nothing, yet its vacuum step lies 0.26 ± 0.05 V from that of the stack with no layer, for an unknown cause. So the zero of these shifts is unsure by about that much, and those from the blank were mostly more negative than the measured ones. This layer's mean shift is negative from the blank and positive from the stack with no layer, so the calculation doesn't show which way it moves a threshold.", "threshold_shift_of_all_cells_V": {"mean": -0.176, "standard_error": 0.079, "cells": 125, "mean_from_the_stack_with_no_layer": 0.093}, "r2SCAN": {"vacuum_step_hafnia_less_silica_eV": -1.309, "slab_gap_eV": 3.743, "highest_filled_state_shares": {"O": 0.95, "Si": 0.0, "Hf": 0.05, "Sc": 0.0, "Ge": 0.0}, "lowest_empty_state_shares": {"O": 0.57, "Si": 0.01, "Hf": 0.11, "Sc": 0.02, "Ge": 0.29}, "threshold_shift_V": 0.762, "largest_force_left_eV_per_angstrom": 0.092, "dopants": {"Ge": {"effective_coordination_number": 4.1, "oxygen_bond_angstrom": 1.769, "share_of_its_oxygens_on_Si": 0.21, "share_of_its_oxygens_on_Hf": 0.47}, "Sc": {"effective_coordination_number": 4.44, "oxygen_bond_angstrom": 2.05, "share_of_its_oxygens_on_Si": 0.36, "share_of_its_oxygens_on_Hf": 0.45}}, "Si_O_Si_bridges": 44, "oxygens_on_one_Si": 8, "O_O_bonds": 0}, "structure_from_the_learned_potentials": {"cell_angstrom": [10.5, 10.5, 29.0], "elements": "O O Si Si O O O O O Si O O O Si Si Si O O Si O Si O O Si O Si O Si O O O O O O O Si Si O Si O Si Si Si O O O Si Si O Si O O O O Si O O Si O O O O O O Si O O O O O Si O Hf O O O O Hf Hf Hf O O O O O Hf O Hf O Hf O O O O Hf Hf O O Hf O O O Hf Hf Hf O O O O Hf O O Hf O O Hf Hf O O O O O O O O Hf O Hf O O O O Hf O O O Hf Hf O Hf O O Hf O O O O O O Sc O O Ge O O O O O Ge Sc O Ge Ge Ge O O Ge", "tags": "01011100010100111110101100111011011000000010000101000001101110110101001122121222111121212111222212121112122211222112112212211112111212212221121211111111111111111111111", "positions_angstrom": [[4.548, 9.423, 6.243], [9.85, 3.363, 9.366], [1.286, 8.733, 8.852], [0.689, 2.485, 9.753], [5.61, 3.603, 12.826], [3.387, 0.988, 10.558], [8.358, 1.677, 8.414], [8.595, 7.397, 7.707], [8.01, 4.345, 7.519], [4.204, 6.381, 10.252], [7.079, 8.586, 5.754], [0.761, 1.387, 10.961], [4.397, 6.359, 8.63], [4.321, 5.8, 7.134], [5.304, 8.152, 12.302], [3.636, 10.436, 13.628], [8.866, 8.246, 10.309], [5.983, 7.48, 15.764], [8.927, 5.13, 11.07], [0.946, 1.65, 8.396], [9.36, 7.231, 9.122], [2.76, 8.645, 8.165], [5.894, 1.099, 9.617], [5.987, 4.096, 11.324], [8.089, 6.135, 5.527], [7.242, 4.876, 6.174], [6.887, 8.367, 12.069], [4.452, 1.862, 9.711], [4.774, 9.553, 12.9], [6.336, 0.711, 5.272], [4.47, 7.847, 10.932], [2.676, 5.925, 10.616], [6.229, 2.314, 7.311], [5.026, 6.93, 13.38], [2.233, 4.534, 12.732], [0.662, 1.818, 6.785], [0.393, 9.435, 6.178], [3.767, 2.085, 8.245], [6.037, 2.273, 5.713], [2.039, 2.406, 6.209], [8.977, 3.139, 7.982], [6.831, 1.205, 8.311], [2.002, 0.314, 11.107], [0.237, 0.528, 5.879], [6.647, 10.227, 7.69], [4.456, 2.57, 5.572], [3.451, 2.866, 6.828], [8.414, 7.901, 11.851], [1.895, 8.942, 5.736], [1.671, 4.776, 11.246], [9.952, 2.892, 6.7], [6.951, 3.549, 5.202], [3.434, 4.455, 7.11], [9.718, 8.455, 5.584], [8.378, 7.651, 6.119], [4.97, 3.238, 10.38], [1.825, 3.569, 10.152], [3.227, 8.516, 6.591], [9.42, 8.634, 12.897], [0.021, 4.906, 11.435], [2.307, 10.419, 12.662], [3.613, 6.975, 6.263], [6.74, 5.169, 14.711], [5.454, 5.575, 10.942], [6.135, 9.835, 6.193], [8.902, 5.768, 9.59], [0.512, 7.299, 9.029], [8.482, 6.301, 12.117], [0.296, 9.447, 7.791], [5.799, 5.492, 6.568], [5.555, 6.296, 14.801], [1.526, 9.513, 10.249], [1.448, 0.151, 22.269], [5.283, 8.905, 21.789], [0.327, 4.933, 15.34], [0.08, 0.154, 23.741], [3.811, 7.111, 19.784], [9.285, 1.9, 23.369], [1.447, 7.151, 22.267], [9.285, 8.899, 23.371], [3.59, 9.333, 18.428], [9.533, 7.418, 15.506], [3.511, 9.86, 15.183], [8.606, 0.448, 16.458], [5.328, 7.154, 23.748], [0.161, 5.281, 19.552], [8.14, 0.15, 23.797], [7.621, 3.852, 18.473], [2.56, 1.901, 21.985], [5.073, 5.456, 19.655], [9.091, 6.924, 19.752], [6.297, 10.375, 19.967], [0.08, 7.154, 23.742], [8.14, 3.651, 23.796], [4.032, 8.899, 23.372], [6.696, 7.151, 22.274], [1.128, 7.141, 20.12], [0.033, 5.406, 21.784], [1.891, 2.043, 18.806], [7.808, 1.901, 21.985], [7.515, 2.228, 14.276], [9.026, 10.366, 20.174], [7.581, 7.15, 18.377], [1.448, 3.651, 22.268], [4.993, 8.825, 19.752], [8.139, 7.15, 23.798], [5.328, 0.153, 23.746], [7.809, 5.402, 21.984], [2.543, 3.608, 15.575], [3.981, 1.262, 16.101], [7.81, 8.9, 21.985], [5.328, 3.653, 23.748], [4.032, 5.4, 23.374], [8.825, 5.628, 17.549], [9.176, 3.876, 19.72], [4.033, 1.9, 23.374], [0.244, 10.496, 16.766], [6.31, 3.866, 20.067], [0.033, 8.905, 21.785], [5.282, 5.406, 21.79], [1.467, 0.59, 20.117], [0.08, 3.652, 23.74], [2.887, 3.652, 23.796], [3.084, 7.461, 16.585], [0.787, 9.065, 18.117], [7.177, 10.485, 18.134], [7.744, 1.837, 18.812], [6.697, 0.15, 22.274], [6.097, 8.574, 18.062], [3.703, 2.581, 17.777], [8.6, 8.915, 18.119], [2.888, 0.15, 23.796], [2.382, 7.652, 18.351], [0.033, 1.906, 21.783], [2.561, 8.901, 21.981], [10.432, 1.453, 18.275], [9.284, 5.401, 23.37], [6.696, 3.651, 22.274], [5.281, 1.906, 21.79], [9.489, 1.71, 19.977], [1.996, 1.026, 16.871], [2.887, 7.15, 23.795], [10.047, 8.705, 19.714], [2.56, 5.401, 21.983], [0.901, 3.699, 17.796], [7.647, 4.059, 11.147], [3.715, 5.131, 18.134], [10.369, 2.1, 15.426], [0.782, 6.319, 17.772], [2.294, 5.572, 14.316], [1.386, 3.666, 20.135], [5.576, 0.308, 16.852], [0.006, 8.219, 14.202], [6.37, 5.482, 18.086], [4.213, 5.428, 15.307], [1.337, 7.191, 13.844], [5.226, 3.087, 15.852], [8.059, 3.348, 16.595], [10.113, 6.117, 16.464], [4.599, 8.722, 16.512], [0.433, 9.687, 15.015], [6.283, 3.495, 14.417], [8.561, 2.01, 15.672], [3.931, 4.149, 16.709], [4.068, 1.434, 14.083], [6.393, 7.118, 20.107], [0.863, 3.392, 16.108]]}, "structure_after_r2SCAN": {"cell_angstrom": [10.5, 10.5, 29.0], "elements": "O O Si Si O O O O O Si O O O Si Si Si O O Si O Si O O Si O Si O Si O O O O O O O Si Si O Si O Si Si Si O O O Si Si O Si O O O O Si O O Si O O O O O O Si O O O O O Si O Hf O O O O Hf Hf Hf O O O O O Hf O Hf O Hf O O O O Hf Hf O O Hf O O O Hf Hf Hf O O O O Hf O O Hf O O Hf Hf O O O O O O O O Hf O Hf O O O O Hf O O O Hf Hf O Hf O O Hf O O O O O O Sc O O Ge O O O O O Ge Sc O Ge Ge Ge O O Ge", "tags": "01011100010100111110101100111011011000000010000101000001101110110101001122121222111121212111222212121112122211222112112212211112111212212221121211111111111111111111111", "positions_angstrom": [[4.548, 9.423, 6.243], [9.84, 3.393, 9.349], [1.286, 8.733, 8.852], [0.676, 2.531, 9.731], [5.426, 3.691, 12.751], [3.367, 1.063, 10.554], [8.358, 1.677, 8.414], [8.595, 7.397, 7.707], [8.01, 4.345, 7.519], [4.133, 6.456, 10.231], [7.079, 8.586, 5.754], [0.723, 1.433, 10.93], [4.397, 6.359, 8.63], [4.321, 5.8, 7.134], [5.238, 8.319, 12.212], [3.571, 10.594, 13.51], [8.842, 8.335, 10.208], [6.014, 7.532, 15.782], [8.872, 5.246, 11.118], [0.946, 1.65, 8.396], [9.36, 7.252, 9.107], [2.76, 8.645, 8.165], [5.888, 1.112, 9.619], [5.918, 4.191, 11.294], [8.089, 6.135, 5.527], [7.242, 4.876, 6.174], [6.806, 8.493, 11.899], [4.461, 1.9, 9.7], [4.739, 9.74, 12.788], [6.336, 0.711, 5.272], [4.364, 7.938, 10.892], [2.595, 6.015, 10.549], [6.229, 2.314, 7.311], [4.99, 7.181, 13.386], [2.196, 4.727, 12.71], [0.662, 1.818, 6.785], [0.393, 9.435, 6.178], [3.767, 2.085, 8.245], [6.037, 2.273, 5.713], [2.039, 2.406, 6.209], [8.977, 3.139, 7.982], [6.831, 1.205, 8.311], [1.965, 0.374, 11.049], [0.237, 0.528, 5.879], [6.647, 10.227, 7.69], [4.456, 2.57, 5.572], [3.451, 2.866, 6.828], [8.348, 8.062, 11.74], [1.895, 8.942, 5.736], [1.609, 4.87, 11.225], [9.952, 2.892, 6.7], [6.951, 3.549, 5.202], [3.434, 4.455, 7.11], [9.718, 8.455, 5.584], [8.378, 7.651, 6.119], [4.998, 3.313, 10.279], [1.783, 3.634, 10.164], [3.227, 8.516, 6.591], [9.308, 8.904, 12.731], [-0.042, 4.96, 11.451], [2.228, 10.486, 12.6], [3.613, 6.975, 6.263], [6.686, 5.284, 14.522], [5.363, 5.671, 10.966], [6.135, 9.835, 6.193], [8.868, 5.816, 9.615], [0.512, 7.299, 9.029], [8.478, 6.483, 12.106], [0.296, 9.447, 7.791], [5.799, 5.492, 6.568], [5.543, 6.419, 14.731], [1.516, 9.55, 10.223], [1.094, 0.381, 21.991], [4.928, 9.135, 21.512], [0.145, 5.126, 15.063], [-0.275, 0.385, 23.464], [3.519, 7.347, 19.505], [8.931, 2.13, 23.091], [1.093, 7.381, 21.99], [8.931, 9.129, 23.094], [3.341, 9.533, 18.092], [9.333, 7.591, 15.209], [3.392, 10.017, 15.042], [8.469, 0.606, 16.254], [4.974, 7.384, 23.47], [-0.182, 5.506, 19.24], [7.785, 0.38, 23.519], [7.337, 4.002, 18.205], [2.205, 2.131, 21.707], [4.79, 5.667, 19.406], [8.775, 7.064, 19.434], [5.988, 10.608, 19.739], [-0.274, 7.384, 23.464], [7.785, 3.881, 23.518], [3.678, 9.129, 23.095], [6.342, 7.381, 21.996], [0.816, 7.357, 19.834], [-0.322, 5.637, 21.506], [1.651, 2.327, 18.571], [7.453, 2.131, 21.708], [7.368, 2.34, 14.074], [8.669, 10.551, 19.699], [7.251, 7.303, 17.999], [1.093, 3.881, 21.99], [4.708, 9.055, 19.482], [7.785, 7.38, 23.52], [4.974, 0.383, 23.468], [7.454, 5.632, 21.707], [2.401, 3.87, 15.387], [3.854, 1.417, 15.978], [7.456, 9.13, 21.708], [4.974, 3.883, 23.47], [3.677, 5.63, 23.096], [8.595, 5.773, 17.275], [8.893, 4.046, 19.437], [3.678, 2.13, 23.097], [0.095, 10.724, 16.546], [6.021, 4.079, 19.822], [-0.321, 9.135, 21.507], [4.927, 5.636, 21.512], [1.034, 0.861, 19.851], [-0.275, 3.882, 23.462], [2.533, 3.882, 23.518], [2.906, 7.591, 16.314], [0.549, 9.277, 17.89], [7.038, 10.638, 17.976], [7.48, 2.035, 18.551], [6.343, 0.38, 21.996], [5.852, 8.807, 17.856], [3.531, 2.773, 17.615], [8.363, 8.996, 17.793], [2.533, 0.38, 23.518], [2.122, 7.843, 18.064], [-0.322, 2.136, 21.505], [2.207, 9.131, 21.704], [10.206, 1.748, 17.96], [8.93, 5.631, 23.092], [6.342, 3.881, 21.996], [4.927, 2.136, 21.512], [9.275, 1.904, 19.665], [1.825, 1.264, 16.664], [2.532, 7.381, 23.517], [9.736, 8.846, 19.404], [2.206, 5.631, 21.706], [0.706, 3.94, 17.518], [7.583, 4.195, 11.213], [3.412, 5.308, 17.937], [10.23, 2.283, 15.168], [0.515, 6.549, 17.479], [2.243, 5.864, 14.235], [1.059, 3.886, 19.874], [5.448, 0.482, 16.658], [-0.108, 8.419, 14.006], [6.062, 5.607, 17.805], [4.18, 5.585, 15.196], [1.223, 7.401, 13.635], [5.102, 3.24, 15.742], [7.916, 3.508, 16.346], [9.862, 6.274, 16.169], [4.452, 8.846, 16.293], [0.336, 9.856, 14.845], [6.162, 3.611, 14.31], [8.433, 2.154, 15.45], [3.776, 4.317, 16.543], [3.969, 1.595, 13.962], [6.098, 7.322, 19.813], [0.702, 3.604, 15.831]]}, "run_times": ["melt and quench of 2 cells with the learned potential PET-MAD, 64 runs (167 atoms): 2,068 to 11,118 s each on 4 vCPUs (AMD EPYC, Intel Xeon).", "r²SCAN relaxation, 128 runs (167 atoms): 99 to 1,210 s each on 16 vCPUs (AMD EPYC, Intel Xeon).", "HSE06 single point, 4 runs (167 atoms): 429 to 736 s each on 16 vCPUs (AMD EPYC)."]}